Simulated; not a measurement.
{"formula": "Ag6MnBr12", "space_group": "R-3", "property": "orbital make-up of the electronic states", "method": {"name": "r²SCAN+U+rVV10 (U = 1.7 eV on Mn), with Löwdin's projections of the states", "program": "our DFT code", "known_error": "In our tests on eleven compounds of Cr to Ni, VASP's U, which acts on other orbitals than our DFT code's, gave the d states 1 to 9 points more of the valence edge, in one made the lowest empty state another band's, and moved the d states' centre up by up to 0.4 eV and the anion's p down by up to 0.6 in the five where those were compared, while another choice of orbitals often changes a share by 10 to 60% of itself."}, "notes": ["Our DFT code projects the states on free atoms' orbitals, made orthogonal by Löwdin's method, and our own script averages over energy, so counts and shares are approximate.", "A shell's centre is the mean energy of the middle 80% of its filled states, over all its element's atoms, and its marks are the means around their 10% and 90% points. Its count includes its share of the bonds, so a formally empty shell has one too.", "Energies are from the Fermi level, and states are counted down to −12 eV, or −17 for Br 4p. A shell may have gaps between its marks, so its centre is a mean and needn't be a level. Weight in a distant band can pull a mark far out, and the centre too.", "The U lowers the filled states of the shell that it acts on and raises the empty ones, so these figures depend on its size.", "Densities of states are of both spins, and are converged to about 5%, except beside narrow peaks and in dips. Those at the Fermi level are averaged over about 0.1 eV, so beside a steep edge they take in its tail.", "The rest of the states lies in shells that aren't named, such as most elements' outer s, or in no orbital, as between the atoms. Most metals' empty p shells aren't projected on, so their neighbours' counts and shares take in part of that weight.", "These states are calculated without spin–orbit coupling, which would split Br 4p.", "The remaining notes are on the crystal's structure and ground state.", "r²SCAN+U+rVV10 can choose the wrong magnetic order, or give one to a crystal that really has none."], "caution": "The crystal's structure or ground state is in some doubt; see the notes after the results.", "values": {"filled_shells": {"Ag 4d": {"electrons_per_atom": 9.7, "centre_eV": -3.21, "lower_mark_eV": -4.5, "upper_mark_eV": -1.5}, "Mn 3d": {"electrons_per_atom": 5.2, "centre_eV": -3.76, "lower_mark_eV": -4.6, "upper_mark_eV": -1.6}, "Br 4p": {"electrons_per_atom": 5.4, "centre_eV": -2.49, "lower_mark_eV": -4.6, "upper_mark_eV": -0.7}}, "states_at_the_fermi_level_per_eV_per_atom": 0.64, "mean_states_per_eV_per_atom_in_ranges_from_the_fermi_level": {"−1.5 to 0 eV": 0.93, "−0.3 to 0 eV": 0.52, "0 to 0.3 eV": 0.68, "0 to 1.5 eV": 0.14}, "shares_at_the_fermi_level_percent": {"Br 4p": 68, "Ag 4d": 27, "Mn 3d": 3, "the rest": 2}, "states_at_the_fermi_level_per_eV_per_atom_of_its_element": {"Ag 4d": 0.54, "Mn 3d": 0.42, "Br 4p": 0.69}}, "structure": {"cell": {"a": 11.695, "c": 12.838}, "sites": [["Ag", "18f", 0.0293, 0.266, 0.6681], ["Mn", "3a", 0, 0, 0], ["Br", "18f", 0.0106, 0.1885, 0.3749], ["Br", "18f", -0.0031, 0.1822, 0.882]], "relaxed_in": "r²SCAN+U+rVV10 (U = 1.7 eV on Mn)", "starting_structure": "a calculated one from the Alexandria database"}, "ground_state": {"method": "r²SCAN+U+rVV10", "program": "our DFT code", "energy_above_hull_meV_per_atom": 46, "magnetic_order": "ferromagnetic"}, "notes_on_the_results": {"notes": ["Within 1.5 eV of the Fermi level the density of states, per eV and atom and averaged over about 0.1 eV, is highest (1.63) at −1.00 eV. Within 1.5 eV of the Fermi level it is lowest (0.000) at the upper end of that range.", "The remaining notes are on the crystal's structure and ground state.", "The crystal's relaxation moved far from the starting structure.", "The crystal's strongest bonds, judged by their lengths, formed layers before its relaxation, and now form a three-dimensional network.", "The electrons with a U may settle in several states, and this is the lowest that a search found in this cell.", "The crystal comes out as a metal with its U, which suits insulators: a U favours moments, and an order of charges or orbitals that would open a gap can be missed."]}, "run_times": {"this_property": ["Our DFT code, r²SCAN+U+rVV10 single point with density of states (19 atoms, 5×5×5 k-mesh, 9×9×9 k-mesh for the density of states, spin-polarised): 3.1 min on 16 vCPUs (Intel Xeon)."]}}